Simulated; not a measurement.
{"step": "SiC* → C* + Si*", "face": "Rh(211)", "about": "Part of a survey of atoms and small clusters of C, B, Si and P, some with N or O, which a precursor or co-reactant might leave in the thermal atomic layer deposition of Rh on itself. The slab was cut from the crystal at rev-vdW-DF2's lattice (a = 3.811 Å), and is 8.4 Å thick, with its lowest 50% of atoms held. It has (111) terraces three atoms wide, between (100) steps. In rev-vdW-DF2's tests of this slab with Cl, CO and an adatom, a finer k-mesh than the energies' moved an energy of adsorption by up to 0.02 eV (1.3%), a wider cell (where the site was the same) by 0.006 eV (0.4%), and more held layers by 0.03 eV (1.7%), where the percentages are of those energies' mean size. The clean slab has no moment in rev-vdW-DF2, but r²SCAN+rVV10 has a magnetic state that is 2 meV an atom lower, which isn't used.", "method": "Plane-wave PAW DFT in our DFT code. rev-vdW-DF2 made the structures and vibrations, from starts that learned potentials proposed, and r²SCAN+rVV10, optB88-vdW and RPBE are single points on those structures. optB88-vdW is close kin to rev-vdW-DF2, so their agreement shows little, and RPBE has no dispersion, so it binds large fragments too weakly. A star marks what is adsorbed. Each fragment is alone in its cell on a clean face, where a film that grows is crowded and rough. Energies are electronic, with no zero-point energy unless they say so. The slab is Rh72, with its lowest 36 atoms held, in a cell of 1.07 nm² by 22.5 Å, with a dipole correction. Its k-mesh is 2×2 shifted for structures and 3×3 for energies, which are extrapolated from a Gaussian smearing of 0.2 eV. Each energy had a search for lower electronic states. rev-vdW-DF2's also tested for a magnet, and the other methods have spin only where it found one. Wavenumbers are with the slab held still, so by the reduced mass the stretch of a bond to one of its atoms is too low, by up to about half where that atom is much the lighter. Reactants and products are each at their lowest found, and apart, from runs that aren't among those timed here. Atoms count as bonded within 1.22 times the sum of their covalent radii plus 0.1 Å, and hollows of different stacking aren't told apart.", "search": "The learned potential PET-MAD began 18 scans and 40 guesses with the bonds half made, and refined the lowest, which it also tried at 24 other places. Another learned potential climbed from 32 copies of the lowest tops. DFT tried 3 of the lowest paths, and a lower one may exist. Moves between sites and conformers are taken to be faster than the step. One calculator jumped between all these structures, which is the likely cause of any warning on its trajectory's energy.", "known_errors": ["Against 15 barriers of small molecules on Ru, Rh, Ir and NiAl, derived from measurements (three are those of functionals that match molecular beams, one of them RPBE), the mean absolute error was 0.41 eV (46% of the mean size) in rev-vdW-DF2, 0.50 (55%) in r²SCAN+rVV10, 0.35 (39%) in optB88-vdW and 0.16 (18%) in RPBE. On average rev-vdW-DF2 put the 7 from the gas 0.56 eV (77%) too low, the 5 splittings on the surface 0.29 eV (31%) too low and the 3 recombinations 0.28 eV (22%) too high. In rev-vdW-DF2, 29 differences between them of over 0.2 eV (0.87 on average) were 58% off, and 86% had the right sign. So rev-vdW-DF2 missed our pass mark (0.2 eV and 25%, with differences under 50% off and 85% right in sign). RPBE met it. Trends between faces are barely tested. No measured case had a halogen, a precursor or a large ligand, or was on Mo or a silicide.", "No measured case had B, Si, P, a bare cluster or a C–C scission, and the error in an energy of formation grows with each atom.", "A random 162 steps were searched again on PET-MAD alone, about three times as hard and from another seed. In rev-vdW-DF2 its top was over 0.1 eV lower (about 14% of a typical barrier) in 24, and that much higher in 11. Only 10 of the lower ones were converged saddles that lead to the products, and those were at most 0.5 eV lower.", "As a test of the program alone, VASP made r²SCAN+rVV10 single points on the same structures for 1099 steps of smaller fragments without spin. Its barriers differed from our DFT code's by a mean 0.004 eV (0.6% of their mean size), and by at most 0.03."], "outcome": "The top is a saddle that was converged on DFT's forces, with a negative curvature along its mode. DFT relaxations from its two sides gave the structures before and after it. Those could stop at 0.05 eV/Å, so either may be a shelf and no true minimum.", "top_above_the_reactants_eV": {"rev-vdW-DF2": 0.44, "r²SCAN+rVV10": 0.55, "optB88-vdW": 0.44, "RPBE": 0.49, "range": "0.11 eV, 23% of their mean size (0.11 eV without RPBE)"}, "reaction_energy_eV": {"rev-vdW-DF2": -1.0, "r²SCAN+rVV10": -1.1, "optB88-vdW": -0.94, "RPBE": -0.94, "range": "0.16 eV, 16% of their mean size (0.16 eV without RPBE)", "signs": "agree"}, "rates": {"about": "By transition-state theory, at kT/h over the highest in free energy of the top and the two sides, with no tunnelling, diffusion or count of equivalent paths. Where two fragments meet, a constant is per site, and is to be multiplied by both coverages. The adsorbate's atoms vibrate harmonically on a rigid slab, with imaginary modes and those under 50 cm⁻¹ raised to that, which understates the entropy of what is loosely bound.", "°C": [200, 300, 400], "forward": {"rev-vdW-DF2_zero_point_change_to_the_top_eV": -0.04, "rev-vdW-DF2_prefactor_over_the_top_at_300_°C_per_s": "1.1e+13", "log10_rate_constant_per_s": {"rev-vdW-DF2": [8.7, 9.5, 10.1], "r²SCAN+rVV10": [7.5, 8.5, 9.2], "optB88-vdW": [8.7, 9.5, 10.1], "RPBE": [8.2, 9.1, 9.7], "range": [1.2, 1.0, 0.9], "range_without_RPBE": [1.2, 1.0, 0.9]}}, "backward": {"rev-vdW-DF2_zero_point_change_to_the_top_eV": -0.03, "rev-vdW-DF2_prefactor_over_the_top_at_300_°C_per_s": "9.3e+12", "log10_rate_constant_per_s": {"rev-vdW-DF2": [-2.1, 0.6, 2.5], "r²SCAN+rVV10": [-4.3, -1.2, 0.9], "optB88-vdW": [-1.4, 1.2, 3.0], "RPBE": [-2.0, 0.7, 2.5], "range": [2.9, 2.4, 2.1], "range_without_RPBE": [2.9, 2.4, 2.1]}}}, "in_rev-vdW-DF2": {"apart": {"SiC*": "C to 3 Rh; Si to 5 Rh", "C*": "C to 5 Rh", "Si*": "Si to 5 Rh"}, "along_the_path": {"before": {"eV_against_the_top_on_the_structures_mesh": -0.01, "parting_C1–Si2_Å": 2.02, "bonded": "C to 4 Rh; Si to 3 Rh"}, "top": {"eV_against_the_top_on_the_structures_mesh": 0.0, "parting_C1–Si2_Å": 2.23, "bonded": "C to 4 Rh; Si to 3 Rh"}, "after": {"eV_against_the_top_on_the_structures_mesh": -0.28, "parting_C1–Si2_Å": 3.02, "bonded": "C to 5 Rh; Si to 3 Rh"}}, "at_the_top": {"bonds_to_the_slab_Å": {"C1–Rh(s)": [1.97, 1.98, 2.03, 2.15], "Si2–Rh(s)": [2.35, 2.38, 2.42]}, "own_bonds_Å": {"C1–Si2": 2.23}, "bader_charge_e": 0.13, "bader_charges_e": {"C1": -0.66, "Si2": 0.79}, "work_function_eV": {"clean": 5.15, "with_it": 5.16}, "d_band_centre_of_the_bonded_atoms_when_clean_eV": -1.78, "largest_move_of_a_slab_atom_Å": 0.13, "wavenumbers_cm-1": "21i 181 243 296 409 487", "structure_Å": "C1 0.00 0.00 -0.01; Si2 0.08 2.09 0.76; Rh(s) -0.57 1.49 -1.45; Rh(s) 1.56 -0.19 -1.30; Rh(s) -1.97 -0.17 0.10; Rh(s) 0.14 -1.97 0.08; Rh(s) 1.96 2.37 -0.63; Rh(s) -0.23 4.06 -0.61"}}, "run_times": ["a search for a fragment's poses with the learned potential PET-MAD (74 atoms): 136 s on 16 vCPUs (AMD EPYC).", "a search for a step's saddles with the learned potential PET-MAD (74 atoms): 969 s on 16 vCPUs (AMD EPYC).", "rev-vdW-DF2 search for a saddle and its ends in our DFT code, with the learned potential PET-MAD choosing the steps (74 atoms): 593 s on 16 vCPUs (AMD EPYC).", "rev-vdW-DF2 relaxation of a slab in our DFT code (72 atoms): 34 s on 16 vCPUs (AMD EPYC).", "rev-vdW-DF2 single point on a slab in our DFT code, with a search for lower electronic states, 3 runs (72 to 74 atoms): 15 to 708 s each on 16 vCPUs (AMD EPYC, Intel Xeon).", "r²SCAN+rVV10 single point on a slab in our DFT code, with a search for lower electronic states, 2 runs (72 to 74 atoms): 139 to 152 s each on 16 vCPUs (AMD EPYC).", "optB88-vdW single point on a slab in our DFT code, with a search for lower electronic states, 2 runs (72 to 74 atoms): 33 to 67 s each on 16 vCPUs (AMD EPYC).", "RPBE single point on a slab in our DFT code, with a search for lower electronic states, 2 runs (72 to 74 atoms): 38 to 45 s each on 16 vCPUs (AMD EPYC).", "searches for saddles and their ends with a learned potential, and not DFT (74 atoms): 16 s on one shared H100.", "rev-vdW-DF2 force constants of an adsorbate by finite differences in our DFT code (74 atoms): 493 s on 16 vCPUs (Intel Xeon)."]}